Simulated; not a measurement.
{"reaction": "Re(CF3)(CO)5 → Re(CO)5 + CF3", "what": "Loss of CF3 from pentacarbonyl(trifluoromethyl)rhenium as a radical, in the gas", "ligands": {"CF3": "trifluoromethyl", "CO": "carbonyl"}, "about": "Each species is calculated as one uncharged molecule in vacuum, in its lowest form found, whatever its form in a real solid, liquid or vapour. Molecules are chosen to fill series, and some have never been made.", "series": ["Loss of X from Re(CO)5X as a radical, in the gas"], "method": {"program": "The DFT code, in Gaussian basis sets, with all electrons and scalar relativity (X2C).", "structures": "Shapes, conformers and spins were searched with the learned potential OrbMol-v2. The lowest few of each spin were then relaxed in PBE0-D3(BJ), which also gave the harmonic vibrations. That used x2c-TZVPPall on C and H, and the energies' basis on other atoms.", "energies": "Single points on those structures, each with a search for lower electronic states, in x2c-TZVPPall (quadruple zeta from K on) with added diffuse functions, and with no counterpoise correction. Open shells are unrestricted, and so is a singlet where that lowers it. Each species has the spin that is lowest in ωB97M-V, which is the main method. ωB97M(2) is a double hybrid. Its second-order term can fail badly for a partly filled d shell, above all in the first row.", "CCSD(T)": "On restricted Hartree–Fock orbitals, in x2c-TZVPPall, plus MP2's change on going to x2c-QZVPPall with added diffuse functions. Hf to Hg instead have cc-pwCVTZ-PP and cc-pwCVQZ-PP, with core potentials. The valence is correlated, with any shells just under it, and the rest is frozen. It isn't extrapolated to a complete basis.", "thermal_terms": "An ideal gas at 1 bar, of rigid rotors with PBE0-D3(BJ)'s unscaled harmonic vibrations. The entropy of modes under about 100 cm⁻¹ is damped by Grimme's formula. Only one conformer counts, so entropies and free energies of floppy molecules are rough. All the methods share these terms, and the spin–orbit shift.", "charges_and_bond_orders": "Intrinsic charges and spin populations come from the DFT code's own form of intrinsic atomic orbitals, and bond orders are Wiberg–Mayer indices in similar orbitals.", "spin_orbit_coupling": "Its shift is that of self-consistent two-component PBE0, in a triple-zeta basis with spin–orbit core potentials on heavy atoms. A light degenerate radical has its first-order lowering instead, and a free F, Cl or Br atom has its hydride's shift plus that lowering (an atom's from the DFT code's built-in PBE atom)."}, "check_against_measurements": "On 30 measured transition metals' bond enthalpies (nearly all to F, Cl or methyl, and none of them to Zr or Hf), ωB97M-V is off by a mean of 18 kJ/mol (4.8%), and passes the marks that were set beforehand. Its changes between like molecules are 23% off, and 47 of the 49 clear ones have the right sign. The other methods' mean errors are PBE0-D3(BJ) 3.7%, r²SCAN-D4 6.2%, ωB97M(2) 5.3%, CCSD(T) 3.8% on 25. CCSD(T)'s leaves out 1 case with a free Cu atom or opposed spins, withheld by a rule made after this check showed that such values can be far off.", "check_of_the_search": "Of 139 random reactions that were searched again, with 2.5 times the effort and other random starts, 0 of 263 species and 2 of 32 saddles came out over 4 kJ/mol lower. The largest fall in a barrier was 41 kJ/mol (13%). The reaction enthalpies moved by a mean of 0.1 kJ/mol (0.04%). That leaves out 1 whose repeat hadn't ended.", "products_less_reactants": {"enthalpy_at_298_K_kJ_per_mol": {"ωB97M-V": 297.0, "PBE0-D3(BJ)": 253.5, "r²SCAN-D4": 249.9, "ωB97M(2)": 300.3, "CCSD(T)": 293.4}, "agreement": "The 5 values agree on its sign. They span 50 kJ/mol, or 17% of ωB97M-V's.", "its_parts_kJ_per_mol": {"ωB97M-V electronic energy": 303.2, "spin–orbit shift": -0.9, "PBE0-D3(BJ) zero-point energy": -5.0, "heating to 298 K": -0.3}, "PBE0-D3(BJ)_entropy_at_298_K_J_per_mol_K": 182, "ωB97M-V_Gibbs_energy_at_1_bar_kJ_per_mol": {"298 K": 243, "500 K": 204, "700 K": 167}, "D3(BJ)_dispersion's_part_of_PBE0's_value_kJ_per_mol": 9.9}, "the_broken_bond_in_PBE0-D3(BJ)": {"ligand": "CF3", "distances_Å": {"Re–C": 2.22}, "bond_order": 0.52, "relaxed_force_constant_N_per_m": 181, "ligand's_intrinsic_charge_e": -0.45, "ligand's_Bader_charge_e": -0.54, "electronic_energy_to_part_the_unrelaxed_fragments_kJ_per_mol": 312, "their_relaxation_afterwards_kJ_per_mol": {"the rest": -12, "the ligand": -40}}, "ceilings_on_the_rate": {"method": "A rough ceiling, as no path was searched: the equilibrium constant, times the rate at which the two products would rejoin if every collision of hard spheres 5 Å across did so, and at most kT/h. A barrier to rejoining, a change of spin or the need to line up makes the real rate lower, perhaps by powers of ten. It's the forward rate alone, in the high-pressure limit, so a small molecule at a reactor's pressure can be far slower, and a surface far faster. The rates aren't checked against measurements, and an error of 10 kJ/mol changes one 8-fold at 300 °C. The methods share their entropies, whose error can be tenfold too, and isn't in the spread.", "200 °C": {"log10_of_the_rate_per_s": {"ωB97M-V": -13.4, "PBE0-D3(BJ)": -8.6, "r²SCAN-D4": -8.2, "ωB97M(2)": -13.8, "CCSD(T)": -13.0}, "spread_across_methods_in_powers_of_ten": 5.6, "in_ωB97M-V": {"set_by": "the products' parting", "ΔH_kJ_per_mol": 294, "log10_of_the_prefactor_of_exp(−ΔH/RT)_per_s": 19.1}}, "300 °C": {"log10_of_the_rate_per_s": {"ωB97M-V": -7.7, "PBE0-D3(BJ)": -3.7, "r²SCAN-D4": -3.4, "ωB97M(2)": -8.0, "CCSD(T)": -7.4}, "spread_across_methods_in_powers_of_ten": 4.6, "in_ωB97M-V": {"set_by": "the products' parting", "ΔH_kJ_per_mol": 293, "log10_of_the_prefactor_of_exp(−ΔH/RT)_per_s": 19.0}}, "400 °C": {"log10_of_the_rate_per_s": {"ωB97M-V": -3.7, "PBE0-D3(BJ)": -0.3, "r²SCAN-D4": 0.0, "ωB97M(2)": -4.0, "CCSD(T)": -3.4}, "spread_across_methods_in_powers_of_ten": 3.9, "in_ωB97M-V": {"set_by": "the products' parting", "ΔH_kJ_per_mol": 291, "log10_of_the_prefactor_of_exp(−ΔH/RT)_per_s": 18.9}}}, "species": [{"species": "Re(CF3)(CO)5", "name": "pentacarbonyl(trifluoromethyl)rhenium", "formula": "C6F3O5Re", "spin": "singlet", "spins_tried": ["singlet", "triplet", "quintet"], "starts_relaxed": {"by the learned potential": 28, "by DFT, until clearly higher": 4}, "in_PBE0-D3(BJ)": {"bonds_to_the_centre": [{"ligand": "CF3", "count": 1, "distances_Å": {"Re–C": 2.22}, "bond_order": 0.52, "relaxed_force_constant_N_per_m": 181, "ligand's_intrinsic_charge_e": -0.45}, {"ligand": "CO", "count": 4, "distances_Å": {"Re–C": 1.999}, "bond_order": 0.8, "relaxed_force_constant_N_per_m": 255, "ligand's_intrinsic_charge_e": 0.02}, {"ligand": "CO", "count": 1, "distances_Å": {"Re–C": 1.978}, "bond_order": 0.89, "relaxed_force_constant_N_per_m": 292, "ligand's_intrinsic_charge_e": -0.07}], "angles_degrees": {"C–Re–C": [86, 87, 88, 89, 90, 92, 93, 175, 179]}, "centre's_charge_e": {"intrinsic": 0.43, "Bader": 1.35}, "dipole_moment_D": 3.26, "highest_filled_level_eV": -8.22, "orbital_gap_eV": 5.89, "zero_point_energy_kJ_per_mol": 148.1, "entropy_at_298_K_J_per_mol_K": 529, "strongest_harmonic_infrared_bands_[cm⁻¹,km/mol]": [[401, 129], [1064, 423], [1107, 412], [2112, 911], [2137, 3465]], "atoms_Å": "Re 0.000 0.000 0.000; F -0.217 0.514 2.979; C 0.270 1.151 1.879; F 1.560 1.439 2.190; F -0.362 2.356 1.875; C -0.168 1.751 -0.950; O -0.256 2.747 -1.479; C -1.952 0.039 0.429; O -3.054 0.071 0.685; C 1.979 0.058 -0.275; O 3.100 0.096 -0.422; C -0.283 -1.029 -1.665; O -0.453 -1.623 -2.622; C 0.214 -1.659 1.095; O 0.342 -2.591 1.723"}}, {"species": "Re(CO)5", "name": "pentacarbonylrhenium", "formula": "C5O5Re", "spin": "doublet", "⟨S²⟩_in_ωB97M-V": 0.758, "spins_tried": ["doublet", "quartet"], "starts_relaxed": {"by the learned potential": 22, "by DFT, until clearly higher": 4}, "in_PBE0-D3(BJ)": {"bonds_to_the_centre": [{"ligand": "CO", "count": 4, "distances_Å": {"Re–C": 1.99}, "bond_order": 0.85, "relaxed_force_constant_N_per_m": 274, "ligand's_intrinsic_charge_e": -0.09}, {"ligand": "CO", "count": 1, "distances_Å": {"Re–C": 1.908}, "bond_order": 1.09, "relaxed_force_constant_N_per_m": 376, "ligand's_intrinsic_charge_e": -0.08}], "angles_degrees": {"C–Re–C": [89, 95, 169]}, "centre's_charge_e": {"intrinsic": 0.42, "Bader": 1.19}, "centre's_intrinsic_spin_population": 0.33, "dipole_moment_D": 0.62, "highest_filled_level_eV": -5.99, "orbital_gap_eV": 2.3, "zero_point_energy_kJ_per_mol": 110.8, "entropy_at_298_K_J_per_mol_K": 446, "strongest_harmonic_infrared_bands_[cm⁻¹,km/mol]": [[417, 62], [605, 106], [615, 98], [2086, 1033], [2094, 3884]], "atoms_Å": "Re 0.000 0.000 0.000; C -1.432 -1.241 -0.609; O -2.253 -1.944 -0.964; C 1.252 -0.836 -1.302; O 1.965 -1.307 -2.054; C 1.324 1.452 0.314; O 2.078 2.288 0.485; C -1.360 1.047 1.007; O -2.141 1.651 1.574; C 0.545 -1.066 1.486; O 0.871 -1.705 2.376"}}, {"species": "CF3", "name": "trifluoromethyl radical", "formula": "CF3", "smiles": "F[C](F)F", "spin": "doublet", "⟨S²⟩_in_ωB97M-V": 0.752}], "run_times": ["search over shapes, conformers and spins, with the learned potential OrbMol-v2, 3 runs (4 to 15 atoms): 13 to 100 s each on 4 vCPUs (AMD EPYC).", "PBE0-D3(BJ) relaxations and vibrations, in the DFT code, 2 runs (11 to 15 atoms): 1,449 to 3,886 s each on 8 vCPUs (AMD EPYC).", "single points in four functionals, with PBE0's charges and bond orders, in the DFT code, 2 runs (11 to 15 atoms): 106 to 261 s each on 8 vCPUs (AMD EPYC).", "PBE0-D3(BJ) relaxations and vibrations, in the DFT code (4 atoms): 25 s on 4 vCPUs (AMD EPYC).", "single points in four functionals, with PBE0's charges and bond orders, in the DFT code (4 atoms): 10 s on 4 vCPUs (AMD EPYC).", "PBE0 single points without and with spin–orbit coupling, in the DFT code, 2 runs (11 to 15 atoms): 29 to 30 s each on 8 vCPUs (AMD EPYC).", "CCSD(T) in a triple-zeta basis, and MP2 in a quadruple-zeta one, in the DFT code, 2 runs (11 to 15 atoms): 43 to 67 s each on one H200.", "PBE0 single points without and with spin–orbit coupling, in the DFT code (4 atoms): 5 s on 4 vCPUs (AMD EPYC).", "CCSD(T) in a triple-zeta basis, and MP2 in a quadruple-zeta one, in the DFT code (4 atoms): 17 s on 4 vCPUs (AMD EPYC).", "PBE0-D3(BJ) single points of the two unrelaxed fragments, in the DFT code (11 atoms): 18 s on 8 vCPUs (AMD EPYC)."]}